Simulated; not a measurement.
{"formula": "Y2ScN3", "space_group": "P-3m1", "property": "point defect", "of": {"defect": "Y on Sc's site"}, "method": {"name": "r²SCAN supercell at one k-point, searched from several starting structures in PBEsol, relaxed in VASP, given its energies by single points in our DFT code, corrected for its size, and set against HSE06's band edges", "program": "VASP 6.6.1 for the supercells' structures, with our DFT code for their energies, our DFT code for the band edges and the permittivity, and pydefect 0.10.1 for the correction", "known_error": "This sort of defect wasn't checked systematically, but donors' levels deeper than 0.1 eV were 0.4 eV from measured ones on average, and anion vacancies' 0.6 eV; formation energies were 0.5 eV off for Schottky and Frenkel pairs, nearly all in halides, and a like calculation of neutral oxygen vacancies was 0.8 eV off. All those tests but the oxygen vacancies' had VASP's energies for the supercells, and not our DFT code's. The cells weren't relaxed again in our DFT code, which would usually change the energies only slightly."}, "notes": ["Charges from +2 to −2 were calculated, in a supercell of 54 atoms whose images lie 10.1 Å apart. There, at one mean-value k-point, away from Γ, VASP relaxed 14 defect structures with PBEsol, and then, with r²SCAN, the best at each charge that the defect held. A relaxation stops, often at its first step in the second functional, once it is predicted to gain under 4 meV more in the first or 8 meV in the second, and that gain is counted. One that runs out of steps may have up to 50 meV left. The size correction (after Kumagai and Oba) uses a static permittivity of 67 to 70 by axis.", "An electron that might trap itself beside it wasn't sought. Only the nearest neighbours are listed, so longer bonds may be left out."], "caution": "Some of these results are doubtful; see the notes after them.", "structure": {"cell": {"a": 3.373, "c": 8.256}, "sites": [["Y", "2d", "1/3", "2/3", 0.3266], ["Sc", "1a", 0, 0, 0], ["N", "1b", 0, 0, 0.5], ["N", "2d", "1/3", "2/3", 0.8458]], "relaxed_in": "r²SCAN", "starting_structure": "a calculated one from the Open Quantum Materials Database"}, "values": {"host_band_gap_eV": 0.99, "stable_charges": [0], "transition_levels": [], "formation_energy_with_fermi_level_at_valence_band_top_eV": {"0": -0.09}, "formation_energy_with_fermi_level_in_mid_gap_eV": -0.09, "growth_for_these_energies": {"favours_the_defect": "most", "chemical_potentials_from_elements_at_0_K_eV": {"Y": 0.0, "Sc": -0.44}, "in_equilibrium_with": ["the phases into which the crystal would decompose, in its place", "solid ScN from the Materials Project", "solid YN from the Materials Project"]}}, "ground_state": {"method": "r²SCAN", "program": "our DFT code", "energy_above_hull_meV_per_atom": 51, "magnetic_order": "none"}, "notes_on_the_results": {"notes": ["Aligned by the mean electrostatic potential, HSE06's valence-band top lies 0.45 eV below r²SCAN's, and its conduction-band bottom 0.07 eV above r²SCAN's, whose gap is 0.46 eV with the supercell's settings. Unless it is said below, a deep level stays put while those edges move, so its depth changes by that edge's shift.", "The formation energies and levels are from single points in our DFT code with r²SCAN, at the same k-point, on the structures that VASP relaxed: the perfect cell's and the defect's at a charge of 0. The elements' energies are our DFT code's too, as the chemical potentials are. The structures, the spins and the orbitals that decide which states count are VASP's. So are r²SCAN's own gap and band edges above.", "The defect is neutral at every Fermi level, with no level in the gap.", "At a charge of 0, it has 6 N at 2.39 Å, where Sc had 6 N at 2.33 Å.", "These energies put the crystal 51 meV per atom above its competing phases of other formulas, so it is taken as level with them, which narrows the chemical potentials' range or fixes them.", "N₂ is taken as no richer than at 1000 K and 1 bar, and all else is at 0 K. No growth is in equilibrium with so unstable a crystal. Its own atoms' chemical potentials are on average 0.05 eV higher than those that are used, and one element's may be many times that, which would shift the formation energies, but not the levels. When neutral it costs about nothing, so it mixes freely with the host.", "The remaining notes are on the crystal's structure and ground state.", "In r²SCAN, a gap as narrow as this crystal's is often half the real one, or less."]}, "run_times": {"this_property": ["Our DFT code, r²SCAN single point, 3 runs: from 4 s (6 atoms, 144 k-points) to 32 s (54 atoms, 1 k-point) on 4 vCPUs (Intel Xeon), summing to 61 s.", "Our DFT code, HSE06 single point with band energies (6 atoms, 243 k-points, bands at 1 k-point): 21 s on 16 vCPUs (AMD EPYC).", "Our DFT code, r²SCAN single point with band energies (6 atoms, 243 k-points, bands at 4 k-points): 7 s on 4 vCPUs (Intel Xeon Platinum 8488C).", "Our DFT code, r²SCAN DFPT Γ-point phonons, permittivity and Born charges with their ground state (6 atoms, 243 k-points, 1,125-point k-mesh for the density and further k-points of its own for the field's response): 87 s on 4 vCPUs (AMD EPYC 9R45).", "pydefect, finite-size charge corrections, 11 runs: 1 to 3 s each on 4 vCPUs (AMD EPYC), summing to 18 s.", "Its runs, timed or not, include those on the perfect crystal, and any on an element, but not those behind its hull of competing phases."]}}